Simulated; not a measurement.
{"formula": "Ni3Si", "space_group": "Pm-3m", "property": "dilute substitutional solute", "of": {"solute": "B", "on_the_site_of": "Si"}, "method": {"name": "r²SCAN supercell, relaxed in a fixed cell and corrected for its strain", "program": "dft", "known_error": "In pure non-magnetic metals, plain r²SCAN missed 22 measured heats of solution by 0.13 eV on average and up to 0.5, 32 changes of volume by 0.6 Å³ and up to 3.8, with transition metals' the worst, and 18 bindings with a vacancy by 0.07 eV and up to 0.2, and all three heats at saturation were 0.3 to 0.7 eV too high; no compound was checked."}, "notes": ["One atom of B took the place of one of Si in a supercell of 64 atoms that repeats every 9.8 Å, and the atoms were relaxed in the fixed cell."], "caution": "The crystal's structure or ground state is in some doubt; see the notes after the results.", "structure": {"cell": {"a": 3.464}, "sites": [["Ni", "3c", 0, 0.5, 0.5], ["Si", "1a", 0, 0, 0]], "relaxed_in": "r²SCAN", "starting_structure": "a calculated one from the Materials Project"}, "values": {"replaces": "Si", "heat_of_solution_from_its_element_eV": 0.66, "chemical_potential_of_the_replaced_atom_for_that_heat_from_its_element_eV": -1.75, "heat_of_solution_at_saturation_eV": 1.63, "change_of_volume_Å3_per_solute_atom": -3.1}, "ground_state": {"method": "r²SCAN", "program": "dft", "energy_above_hull_meV_per_atom": 0, "magnetic_order": "none"}, "notes_on_the_results": {"notes": ["Its heat of solution on Si is 0.66 eV, counted from α-rhombohedral B (space group R-3m). That is for the growth of the host that favours the solute most, with a chemical potential, counted from the element at 0 K, of −1.75 eV for Si, in equilibrium with elemental Ni. At saturation the heat on Si is 1.63 eV, with chemical potentials, counted from the elements at 0 K, of −0.97 eV for B and −1.75 eV for Si, in equilibrium with solid Ni₃B from the Materials Project. The higher the heat at saturation, the less dissolves there. The other elements' sites weren't calculated, and may be cheaper.", "Relaxing moves the nearest atoms: 12 Ni by between 0.13 Å inwards and 0.04 Å outwards. The B ends 0.46 Å off the site, and as nearest neighbours has 12 Ni at 2.13 to 2.84 Å. By the cell's stress and the host's bulk modulus, each atom of B would shrink the crystal by 3.1 Å³, or 30% of a mean atom's volume. The B itself has next to no moment. The cell has a net moment of 2.73 μB. The host's largest moments, up to 0.14 μB, are on 4 Ni at 2.4 Å from the solute's site. The heat is that of this magnetic state, though a real metal may screen such moments, and the functional may overstate them.", "No site between the atoms was calculated, and B usually prefers one in a metal. The cell was relaxed again after the B had been pushed 0.3 Å off its place, so that no symmetry could hold it. That lowered the cell's energy by 0.05 eV for the lone B on Si, and the results above are for that form. A lower form may still have been missed. Zero-point motion and the entropy of vibrations are left out.", "The remaining notes are on the crystal's structure and ground state.", "Learned potentials relaxed some other structures of this formula and put them higher, and DFT didn't calculate them, so one may still be lower."]}, "run_times": {"this_property": ["Choice of a supercell: 2 s on 16 vCPUs (Intel Xeon).", "r²SCAN single point (4 atoms, 3,456 k-points): 8 s on 4 vCPUs (Intel Xeon 6975P-C).", "r²SCAN single point, 2 runs (4 atoms, 3,456 k-points): 8 to 9 s each on 4 vCPUs (AMD EPYC).", "r²SCAN single point, 4 runs (64 atoms, spin-polarised): from 19 s (3×3×3 k-mesh) to 14 min (6×6×6 k-mesh) on 16 vCPUs (AMD EPYC), summing to 18 min.", "r²SCAN relaxation in a fixed cell, 5 runs (64 atoms, 3×3×3 k-mesh): from 15 s (5 steps) to 3.7 min (spin-polarised, 5 steps) on 16 vCPUs (AMD EPYC), summing to 5.8 min.", "Together these used 6.4 vCPU-hours.", "Its runs, timed or not, include those on the perfect crystal, but not any shared ones behind its elements' energies and its competing phases."]}}